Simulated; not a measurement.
{"molecule": "CrCp(CO)(NO)", "what": "The cross section and rate for the ionisation of carbonyl(cyclopentadienyl)(nitrosyl)chromium by electrons, with its polarisability, in the gas", "formula": "C6H5CrNO2", "ligands": {"Cp": "cyclopentadienyl", "CO": "carbonyl", "NO": "nitrosyl"}, "about": "Each species is calculated as one molecule in vacuum, in its lowest form found. Molecules are chosen to fill series, and some have never been made.", "series": ["The ions of MCp(CO)(NO), in the gas"], "method": {"structure": "The lowest form found of the neutral, a triplet, from starts that the learned potential OrbMol-v2 proposed. It was relaxed in ωB97X-D3(BJ), in PySCF.", "cross_section": "The binary-encounter-Bethe (BEB) model of Kim and Rudd (Phys. Rev. A 50, 3954), a formula with no fitted constant, on the binding and kinetic energies of Hartree–Fock orbitals from PySCF 2.15.1. Those are in def2-TZVP. The level with the largest share (93%) of the orbital that ωB97X-D3(BJ)'s ion lacks is moved to ωB97M-V's vertical ionisation energy, as is any that lies above that, and the others keep Hartree–Fock's energies, which are often too deep. The rates depend strongly on those levels, so they're rougher than the peak. It's the total over all the ions that a collision gives, but leaves out excitation followed by autoionisation. Orbitals of like energies are listed together. Atoms beyond Ne have that basis uncontracted, and SBKJC core potentials, after Huo and Kim (Chem. Phys. Lett. 319, 576). Ionisation from those cores is left out.", "on_G₀W₀'s_levels": "The same sum, on ωB97X-D3(BJ)'s orbitals in that basis, with their binding energies from PySCF's G₀W₀ (density-fitted, by analytic continuation), and with no level moved. Each estimates a band of the photoelectron spectrum, without spin–orbit coupling, though beyond about 20 eV a real band often breaks up into satellites. Levels that DFT puts deeper than 40 eV only keep DFT's energies, and are marked so. A level's make-up is Löwdin's, in the free atoms' orbitals. Each spin has levels of its own, which only roughly stand for the ion's multiplets.", "dipole_and_polarisability": "ωB97M-V without its VV10 term, in PySCF, with all electrons in x2c-TZVPPall and diffuse functions. The polarisability is the electronic part alone, from the dipole in small static fields."}, "checks_against_measurements": ["On 1 measured peak cross section of a transition metal's compound, BEB on Hartree–Fock's levels is off by 0.30 Å² (2.0%), but that is too few to judge. BEB on G₀W₀'s levels is off by 9.7%.", "The rates, and the cross sections away from the peak, aren't checked.", "On 23 measured first photoelectron bands of transition metals' compounds (mostly closed shells), G₀W₀ is off by a mean of 0.25 eV (2.6%) and at most 0.7 eV, which passes the limit of 5% that was set beforehand. Their deeper levels aren't checked.", "On 16 measured polarisabilities (of hydrides, halides, three metallocenes and OsO4), ωB97M-V is off by a mean of 0.31 Å³ (3.6%), which passes the limit of 6% that was set beforehand, as do its trends. It had no case like this one, so this counts as unchecked."], "doubts": ["Some of these results are doubtful; see the notes after them."], "vertical_ionisation_energy_eV": {"ωB97M-V": 7.38, "PBE0-D3(BJ)": 7.33, "r²SCAN-D4": 7.36, "B2GP-PLYP-D3(BJ)": 7.13}, "Hartree–Fock_orbitals_[binding_eV,kinetic_eV,electrons]": [[8.4, 45.6, 1], [9.2, 46.7, 1], [9.5, 30.7, 1], [9.6, 34.1, 1], [9.7, 63.6, 1, "moved to the ionisation energy"], [9.8, 48.1, 1], [12.4, 84.2, 2], [12.7, 120.2, 1], [13.1, 121.9, 1], [14.4, 78.9, 1], [14.5, 58.0, 1], [14.7, 37.1, 3], [14.8, 47.4, 1], [14.9, 28.0, 1], [15.2, 71.8, 1], [15.4, 34.3, 2], [15.4, 40.3, 1], [15.8, 47.7, 1], [16.5, 63.5, 1], [17.5, 62.2, 1], [18.3, 55.7, 3], [18.7, 52.8, 5], [19.6, 26.3, 1], [19.7, 29.0, 1], [20.5, 36.0, 4], [21.8, 69.2, 1], [23.2, 70.2, 2], [26.1, 73.8, 1], [26.6, 41.5, 4], [32.4, 38.4, 2], [38.4, 72.3, 1], [40.9, 76.3, 1], [42.4, 78.2, 2], [54.4, 82.8, 1], [56.3, 81.7, 2], [65.6, 83.8, 3], [91.5, 45.3, 1], [99.7, 45.7, 1], [306.8, 435.9, 12], [424.2, 601.9, 2], [561.5, 794.5, 4]], "BEB_cross_section_Å²": {"8 eV": 0.0504, "10 eV": 0.479, "12 eV": 1.33, "15 eV": 2.67, "20 eV": 5.77, "30 eV": 11.4, "50 eV": 16.6, "70 eV": 18.2, "100 eV": 18.4, "200 eV": 15.4, "500 eV": 9.48, "1000 eV": 5.87}, "its_peak": {"eV": 86, "Å²": 18.5}, "BEB_rate_coefficient_for_Maxwellian_electrons_m³_per_s": {"kT = 2 eV": {"value": 6.8e-16, "with_the_methods'_highest_and_lowest_ionisation_energies": [6.8e-16, 7.2e-16]}, "kT = 3 eV": {"value": 4.3e-15, "with_the_methods'_highest_and_lowest_ionisation_energies": [4.3e-15, 4.4e-15]}, "kT = 5 eV": {"value": 2.4e-14, "with_the_methods'_highest_and_lowest_ionisation_energies": [2.4e-14, 2.4e-14]}, "kT = 10 eV": {"value": 1.2e-13, "with_the_methods'_highest_and_lowest_ionisation_energies": [1.2e-13, 1.2e-13]}}, "on_G₀W₀'s_levels": {"G₀W₀_levels_[binding_eV,kinetic_eV,electrons,make-up]": [[7.4, 76.0, 1, "49% C 2p, 32% Cr 3d"], [7.8, 69.1, 2, "40% O 2p, 32% N 2p"], [8.5, 120.8, 1, "79% Cr 3d"], [8.7, 127.8, 1, "86% Cr 3d"], [8.9, 98.2, 1, "56% Cr 3d, 26% C 2p"], [9.4, 36.7, 2, "87% C 2p"], [9.4, 70.9, 1, "54% C 2p, 38% Cr 3d"], [10.0, 72.2, 1, "51% C 2p, 42% Cr 3d"], [13.5, 36.6, 6, "77% C 2p"], [13.8, 35.0, 2, "74% C 2p"], [14.0, 52.6, 2, "44% O 2p, 36% N 2p"], [14.2, 36.7, 2, "64% C 2p, 25% H 1s"], [14.9, 55.9, 1, "32% O 2p, 20% C 2p"], [15.2, 64.8, 1, "32% O 2p"], [15.5, 56.0, 2, "51% O 2p, 35% N 2p"], [16.0, 55.4, 2, "40% O 2p, 22% C 2p"], [16.4, 54.6, 4, "63% O 2p, 26% C 2p"], [17.9, 27.0, 2, "55% C 2p, 29% H 1s"], [18.3, 36.8, 4, "48% C 2p, 25% C 2s"], [19.4, 70.9, 2, "54% O 2p, 20% O 2s"], [20.0, 71.9, 1, "35% N 2s, 22% O 2s"], [21.4, 75.0, 1, "39% N 2s, 23% O 2s"], [22.9, 42.4, 4, "55% C 2s, 29% C 2p"], [27.3, 39.1, 2, "62% C 2s, 25% C 2p"], [33.7, 74.9, 1, "47% O 2s, 26% N 2s"], [34.6, 76.4, 1, "49% O 2s, 26% N 2s"], [35.4, 79.2, 2, "57% O 2s"], [50.2, 82.9, 1, "99% Cr 3p", "DFT's"], [51.4, 82.0, 2, "98% Cr 3p", "DFT's"], [54.7, 83.5, 3, "98% Cr 3p", "DFT's"], [81.1, 45.2, 1, "96% Cr 3s", "DFT's"], [84.6, 45.6, 1, "96% Cr 3s", "DFT's"], [280.7, 435.4, 12, "99% C 1s", "DFT's"], [394.5, 601.4, 2, "100% N 1s", "DFT's"], [525.0, 793.7, 4, "100% O 1s", "DFT's"]], "BEB_cross_section_Å²": {"8 eV": 0.062, "10 eV": 0.738, "12 eV": 1.82, "15 eV": 3.64, "20 eV": 7.81, "30 eV": 14.5, "50 eV": 20.3, "70 eV": 21.9, "100 eV": 21.9, "200 eV": 18.1, "500 eV": 11.1, "1000 eV": 6.83}, "its_peak": {"eV": 82, "Å²": 22.1}, "BEB_rate_coefficient_for_Maxwellian_electrons_m³_per_s": {"kT = 2 eV": 9.5e-16, "kT = 3 eV": 5.8e-15, "kT = 5 eV": 3.1e-14, "kT = 10 eV": 1.5e-13}, "agreement": "Its first level, at 7.41 eV, is within 1% of ωB97M-V's vertical ionisation energy. Its peak is 20% above that on Hartree–Fock's levels, and its rate at kT = 3 eV is 36% above theirs."}, "in_ωB97M-V": {"dipole_moment_D": 3.11, "mean_polarisability_Å³": 17.4}, "atoms_in_ωB97X-D3(BJ)_Å": "Cr 0.000 0.000 0.000; C 1.000 0.416 -1.956; C 2.026 0.177 -0.997; C 1.873 -1.150 -0.522; C 0.773 -1.746 -1.214; C 0.244 -0.783 -2.109; H 0.833 1.349 -2.494; H 2.771 0.899 -0.665; H 2.492 -1.640 0.230; H 0.410 -2.764 -1.076; H -0.608 -0.920 -2.775; C -0.603 -0.718 1.745; O -0.993 -1.067 2.753; N -1.005 1.397 0.248; O -1.684 2.349 0.410", "notes_on_the_results": {"doubts": ["In ωB97M-V, CrCp(CO)(NO) is a mixture of spins (⟨S²⟩ is 2.82, against 2.00 for a pure triplet), and no energy is corrected for that.", "In ωB97M-V, CrCp(CO)(NO)⁺ at the neutral's structure is a mixture of spins (⟨S²⟩ is 4.23, against 3.75 for a pure quartet), and no energy is corrected for that."]}, "run_times": ["ωB97X-D3(BJ) relaxations of a neutral species, with its vibrations, and its single points in four functionals and with spin–orbit coupling, and its ions at that structure, its Hartree–Fock orbitals and its dipole in small fields, in PySCF (15 atoms): 3,094 s on 8 vCPUs (AMD EPYC).", "ωB97X-D3(BJ) single points of a neutral and its cation, with the neutral's Hartree–Fock orbitals and G0W0 levels, in PySCF (15 atoms): 414 s on 8 vCPUs (Intel Xeon)."]}